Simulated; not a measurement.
{"formula": "C17H22N2O2", "space_group": "P1", "property": "band gap under pressure", "method": {"name": "r²SCAN+rVV10, from cells of slightly less and more volume with the shape and atoms relaxed, at 0 K", "program": "dft", "known_error": "In our tests of r²SCAN on nine mostly stiff crystals without moments, the gap's dE/d ln V was on average 1.0 eV from the measured one and its dE/dP 7 meV per GPa, though a soft crystal's error per GPa can be many times that."}, "notes": ["Its molecules, chains or layers are only weakly bound to one another, so the modulus, and any slope per GPa, is rough.", "The remaining notes are on the crystal's structure and ground state.", "In a crystal of molecules, the gap in r²SCAN+rVV10 was typically 35 to 45% narrower than by G₀W₀ in our tests."], "caution": "Some of these results are doubtful; see the notes after them.", "values": {"gap_slope_with_pressure_meV_per_GPa": -1.9, "gap_slope_with_log_volume_eV": 0.03, "least_direct_gap_slope_with_log_volume_eV": -0.82, "hydrostatic_bulk_modulus_GPa": 15.5}, "structure": {"cell": {"a": 4.748, "b": 5.764, "c": 13.151, "alpha": 84.87, "beta": 84.95, "gamma": 82.47}, "sites": [["C", "1a", 0, 0, 0], ["C", "1a", 0.0586, 0.6552, 0.4002], ["C", "1a", 0.1387, 0.2751, 0.3359], ["C", "1a", 0.1982, 0.4266, 0.4059], ["C", "1a", 0.2439, 0.0154, 0.5846], ["C", "1a", 0.2024, 0.1494, 0.94], ["C", "1a", 0.2728, 0.3503, 0.9791], ["C", "1a", 0.3243, 0.0944, 0.8434], ["C", "1a", 0.4139, 0.3566, 0.484], ["C", "1a", 0.4609, 0.4882, 0.9237], ["C", "1a", 0.5182, 0.2295, 0.7886], ["C", "1a", 0.5956, 0.6608, 0.1783], ["C", "1a", 0.5901, 0.4279, 0.8285], ["C", "1a", 0.8065, 0.5809, 0.2565], ["C", "1a", 0.8112, 0.5725, 0.7774], ["C", "1a", 0.866, 0.7311, 0.3269], ["C", "1a", 0.9459, 0.3514, 0.2626], ["H", "1a", 0.084, 0.924, 0.0722], ["H", "1a", -0.0382, 0.8556, 0.9569], ["H", "1a", 0.1028, 0.7761, 0.4537], ["H", "1a", 0.2432, 0.0959, 0.3394], ["H", "1a", 0.1789, 0.4, 0.0536], ["H", "1a", 0.2675, 0.9439, 0.8092], ["H", "1a", 0.3605, 0.4687, 0.5475], ["H", "1a", 0.3922, 0.5937, 0.2008], ["H", "1a", 0.5089, 0.6458, 0.9544], ["H", "1a", 0.6525, 0.0451, 0.5328], ["H", "1a", 0.6231, 0.3946, 0.4501], ["H", "1a", 0.6156, 0.1758, 0.7152], ["H", "1a", 0.5546, 0.8521, 0.1691], ["H", "1a", 0.6731, 0.5968, 0.104], ["H", "1a", 0.6514, 0.6634, 0.6358], ["H", "1a", 0.7582, 0.9093, 0.3254], ["H", "1a", 0.7618, 0.7541, 0.797], ["H", "1a", 0.7948, 0.1028, 1.0189], ["H", "1a", 0.8949, 0.4132, 0.6371], ["H", "1a", 0.9018, 0.2301, 0.209], ["H", "1a", 1.0099, 0.6775, 0.6409], ["H", "1a", 1.0202, 0.506, 0.804], ["O", "1a", 0.3129, 0.8109, 0.6286], ["O", "1a", 0.9968, 0.1264, 0.5948], ["N", "1a", 0.4487, 0.1101, 0.52], ["N", "1a", 0.8408, 0.5789, 0.664]], "relaxed_in": "r²SCAN+rVV10", "starting_structure": "a measured one from the Crystallography Open Database"}, "ground_state": {"method": "r²SCAN+rVV10", "program": "dft", "energy_above_hull_meV_per_atom": 105, "band_gap_eV": 3.61, "magnetic_order": "none"}, "notes_on_the_results": {"notes": ["With 2% less and more volume (steps of 0.02 in ln V), and the shape and atoms relaxed, the pressure changes by +0.34 and −0.28 GPa, which is a bulk modulus of 15.5 GPa. Each 1% of volume changes a by 0.23%, b by 0.29% and c by 0.47%, and the angles too.", "The r²SCAN+rVV10 gap changes by −1 meV when squeezed and by 0 meV when stretched, so dE/d ln V is 0.03 eV and dE/dP is −1.9 meV per GPa.", "The least direct gap changes by +18 meV when squeezed and by −15 meV when stretched, so its dE/d ln V is −0.82 eV and its dE/dP is 52.7 meV per GPa.", "A slope of under 1 eV in the volume is within the method's error, so even its sign is unsure.", "The remaining notes are on the crystal's structure and ground state.", "Its volume ends 6% smaller than in the measured structure from which it began. The calculation leaves out thermal and zero-point expansion."]}, "run_times": {"this_property": ["r²SCAN+rVV10 relaxation in a fixed cell, 11 runs (43 atoms, 120 k-points): from 27 s (1 step) to 1.8 min (5 steps) on 16 vCPUs, summing to 12 min.", "r²SCAN+rVV10 single point with band energies, 3 runs (43 atoms, 32 k-points, bands at 55 k-points): 12 to 22 s each on 16 vCPUs, summing to 52 s.", "Together these used 3.5 vCPU-hours."]}}